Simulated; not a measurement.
{"series": "K on Ga's site in different crystals, at a charge of −2, as a scatterer of heat", "what_changes": "the host, in order of its own conductivity", "about": "These values are gathered from the members' own records, and the series may have further members that aren't given here. A pair of members is compared in the methods that have both. The methods disagree on it if two put it in opposite orders, each by more than any stated margin, and it's otherwise too close to tell if one is within that margin. Signs are counted likewise. A percentage is null where the mean size is within the margin. Agreement between methods doesn't show that they're right.", "quantities": [{"quantity": "the thermal resistivity that 1e20 defects per cm³ add at 300 K, in m K/kW", "methods_and_checks": ["Each value is from VASP's force constants in that method, our T-matrix for one defect, and phono3py's Boltzmann equation, with our own sum over the three lowest branches. HSE06 and PBEsol take part of their force constants from r²SCAN, so the three aren't independent. Scattering by free carriers is left out, and for dopants that give them the measured added resistivity is typically four times r²SCAN's. For other impurities r²SCAN's is typically off by a factor of 1.6, either way. Both missed our pass mark of 1.5. Defects nearly always lower the conductivity, so the tally of signs says little here."], "members": [{"member": "β-Ga2O3", "note": "It's at 4i (0.3412, 0, 0.1853).", "r²SCAN": 15.1, "HSE06": 13.6, "PBEsol": 16.1}, {"member": "GaAs", "note": "It's rough in every method, for a reason that its own record gives. In r²SCAN the guest has moved 0.9 Å off the site of the Ga that it replaces, so it isn't a plain substitution.", "r²SCAN": 38.1, "HSE06": 34.4, "PBEsol": 45.1}, {"member": "GaN", "r²SCAN": 6.7, "HSE06": 6.24, "PBEsol": 6.76}], "agreement": {"all methods": {"on_each_member's_sign": {"agree": 3, "disagree": 0}, "on_each_pair's_order": {"agree": 3, "disagree": 0}}, "HSE06 against r²SCAN": {"on_each_member's_sign": {"agree": 3, "disagree": 0}, "on_each_pair's_order": {"agree": 3, "disagree": 0}, "mean_difference": -1.89, "mean_absolute_difference_as_percent_of_the_mean_size": 9.4, "mean_absolute_difference_in_changes_between_members_as_percent_of_their_mean_size": 10.3}, "PBEsol against r²SCAN": {"on_each_member's_sign": {"agree": 3, "disagree": 0}, "on_each_pair's_order": {"agree": 3, "disagree": 0}, "mean_difference": 2.69, "mean_absolute_difference_as_percent_of_the_mean_size": 13.5, "mean_absolute_difference_in_changes_between_members_as_percent_of_their_mean_size": 22.1}}}, {"quantity": "the fall in the conductivity, as a mean over directions, at 300 K with 1e20 defects per cm³, in per cent", "methods_and_checks": ["Each value is from VASP's force constants in that method, our T-matrix for one defect, and phono3py's Boltzmann equation, with our own sum over the three lowest branches. HSE06 and PBEsol take part of their force constants from r²SCAN, so the three aren't independent. Scattering by free carriers is left out, and for dopants that give them the measured added resistivity is typically four times r²SCAN's. For other impurities r²SCAN's is typically off by a factor of 1.6, either way. Both missed our pass mark of 1.5. Defects nearly always lower the conductivity, so the tally of signs says little here."], "members": [{"member": "β-Ga2O3", "note": "It's at 4i (0.3412, 0, 0.1853).", "r²SCAN": 22.3, "HSE06": 18.3, "PBEsol": 21.7}, {"member": "GaAs", "note": "It's rough in every method, for a reason that its own record gives. In r²SCAN the guest has moved 0.9 Å off the site of the Ga that it replaces, so it isn't a plain substitution.", "r²SCAN": 62.2, "HSE06": 61.8, "PBEsol": 62.5}, {"member": "GaN", "r²SCAN": 61.3, "HSE06": 59.4, "PBEsol": 59.9}], "agreement": {"margin": 1.0, "all methods": {"on_each_member's_sign": {"agree": 3, "disagree": 0}, "on_each_pair's_order": {"agree": 2, "disagree": 0, "too_close_to_tell": 1}}, "HSE06 against r²SCAN": {"on_each_member's_sign": {"agree": 3, "disagree": 0}, "on_each_pair's_order": {"agree": 2, "disagree": 0, "too_close_to_tell": 1}, "mean_difference": -2.1, "mean_absolute_difference_as_percent_of_the_mean_size": 4.3, "mean_absolute_difference_in_changes_between_members_as_percent_of_their_mean_size": 9.0}, "PBEsol against r²SCAN": {"on_each_member's_sign": {"agree": 3, "disagree": 0}, "on_each_pair's_order": {"agree": 2, "disagree": 0, "too_close_to_tell": 1}, "mean_difference": -0.567, "mean_absolute_difference_as_percent_of_the_mean_size": 1.6, "mean_absolute_difference_in_changes_between_members_as_percent_of_their_mean_size": 4.3}}}, {"quantity": "the guest's mean stiffness against being moved alone, as a change in per cent from that of the atom that it replaces", "methods_and_checks": ["Each value is from VASP's force constants in that method, our T-matrix for one defect, and phono3py's Boltzmann equation, with our own sum over the three lowest branches. HSE06 and PBEsol take part of their force constants from r²SCAN, so the three aren't independent. Scattering by free carriers is left out, and for dopants that give them the measured added resistivity is typically four times r²SCAN's. For other impurities r²SCAN's is typically off by a factor of 1.6, either way. Both missed our pass mark of 1.5."], "members": [{"member": "β-Ga2O3", "note": "It's at 4i (0.3412, 0, 0.1853).", "r²SCAN": -35.0, "HSE06": -34.0, "PBEsol": -34.0}, {"member": "GaAs", "note": "It's rough in every method, for a reason that its own record gives. In r²SCAN the guest has moved 0.9 Å off the site of the Ga that it replaces, so it isn't a plain substitution.", "r²SCAN": -50.0, "HSE06": -52.0, "PBEsol": -54.0}, {"member": "GaN", "r²SCAN": -47.0, "HSE06": -46.0, "PBEsol": -46.0}], "agreement": {"margin": 2.0, "all methods": {"on_each_member's_sign": {"agree": 3, "disagree": 0}, "on_each_pair's_order": {"agree": 3, "disagree": 0}}, "HSE06 against r²SCAN": {"on_each_member's_sign": {"agree": 3, "disagree": 0}, "on_each_pair's_order": {"agree": 3, "disagree": 0}, "mean_difference": 0.0, "mean_absolute_difference_as_percent_of_the_mean_size": 3.0, "mean_absolute_difference_in_changes_between_members_as_percent_of_their_mean_size": 20.0}, "PBEsol against r²SCAN": {"on_each_member's_sign": {"agree": 3, "disagree": 0}, "on_each_pair's_order": {"agree": 3, "disagree": 0}, "mean_difference": -0.667, "mean_absolute_difference_as_percent_of_the_mean_size": 4.5, "mean_absolute_difference_in_changes_between_members_as_percent_of_their_mean_size": 33.3}}}]}